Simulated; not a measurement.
{"formula": "Zr8Ni21", "space_group": "P-1", "property": "electric field gradients and quadrupole couplings", "method": {"name": "r²SCAN", "program": "our DFT code", "known_error": "In our tests on 74 crystals, 83 quadrupole couplings of various elements lay typically 10% from the measured ones, and within 25% four times in five, though small ones can be far off."}, "notes": ["The gradients are for atoms at rest. Vzz is the tensor's principal value of largest size. A coupling is the size of eQVzz/h, for the isotope's tabulated quadrupole moment Q (Stone, IAEA, INDC(NDS)-0833, 2021). A site's number counts its element's sites in the structure's order."], "caution": "Some of these results are doubtful; see the notes after them.", "structure": {"cell": {"a": 6.401, "b": 8.022, "c": 8.492, "alpha": 75.36, "beta": 68.03, "gamma": 75.18}, "sites": [["Zr", "2i", 0.0694, 0.9052, 0.3145], ["Zr", "2i", 0.2459, 0.5575, 0.608], ["Zr", "2i", 0.2503, 0.4363, 0.034], ["Zr", "2i", 0.4342, 0.9626, 0.7514], ["Ni", "1a", 0, 0, 0], ["Ni", "2i", 0.0972, 0.7597, 0.8479], ["Ni", "2i", 0.0983, 0.2789, 0.8471], ["Ni", "2i", 0.1202, 0.5555, 0.3478], ["Ni", "2i", 0.1359, 0.2137, 0.3431], ["Ni", "2i", 0.2871, 0.8811, 0.5314], ["Ni", "2i", 0.3024, 0.2447, 0.5425], ["Ni", "2i", 0.3166, 0.0989, 0.0352], ["Ni", "2i", 0.3163, 0.7453, 0.0471], ["Ni", "2i", 0.4849, 0.3815, 0.2467], ["Ni", "2i", 0.4851, 0.708, 0.2734]], "relaxed_in": "r²SCAN", "starting_structure": "a calculated one from the Materials Project"}, "values": {"sites": {"Zr1": {"Vzz_1e21_V_per_m2": -3.72, "asymmetry": 0.76, "isotope": "91Zr", "quadrupole_coupling_size_MHz": 15.8, "highest_NQR_line_MHz": 4.36}, "Zr2": {"Vzz_1e21_V_per_m2": -5.0, "asymmetry": 0.99, "isotope": "91Zr", "quadrupole_coupling_size_MHz": 21.3, "highest_NQR_line_MHz": 5.65}, "Zr3": {"Vzz_1e21_V_per_m2": 3.99, "asymmetry": 0.97, "isotope": "91Zr", "quadrupole_coupling_size_MHz": 17.0, "highest_NQR_line_MHz": 4.51}, "Zr4": {"Vzz_1e21_V_per_m2": -4.81, "asymmetry": 0.74, "isotope": "91Zr", "quadrupole_coupling_size_MHz": 20.5, "highest_NQR_line_MHz": 5.65}, "Ni1": {"Vzz_1e21_V_per_m2": 5.38, "asymmetry": 0.93, "Vzz_axis": "at 55° to its shortest bond (to Ni)", "isotope": "61Ni", "quadrupole_coupling_size_MHz": 21.1, "highest_NQR_line_MHz": 11.9}, "Ni2": {"Vzz_1e21_V_per_m2": 2.9, "asymmetry": 0.84, "Vzz_axis": "at 66° to its shortest bond (to Ni)", "isotope": "61Ni", "quadrupole_coupling_size_MHz": 11.4, "highest_NQR_line_MHz": 6.32}, "Ni3": {"Vzz_1e21_V_per_m2": 3.38, "asymmetry": 0.48, "Vzz_axis": "at 45° to its shortest bond (to Ni)", "isotope": "61Ni", "quadrupole_coupling_size_MHz": 13.2, "highest_NQR_line_MHz": 6.86}, "Ni4": {"Vzz_1e21_V_per_m2": 3.13, "asymmetry": 0.52, "Vzz_axis": "at 90° to its shortest bond (to Ni)", "isotope": "61Ni", "quadrupole_coupling_size_MHz": 12.3, "highest_NQR_line_MHz": 6.4}, "Ni5": {"Vzz_1e21_V_per_m2": -4.64, "asymmetry": 0.8, "Vzz_axis": "at 23° to its shortest bond (to Ni)", "isotope": "61Ni", "quadrupole_coupling_size_MHz": 18.2, "highest_NQR_line_MHz": 10.0}, "Ni6": {"Vzz_1e21_V_per_m2": 4.47, "asymmetry": 0.41, "Vzz_axis": "at 62° to its shortest bond (to Ni)", "isotope": "61Ni", "quadrupole_coupling_size_MHz": 17.5, "highest_NQR_line_MHz": 8.98}, "Ni7": {"Vzz_1e21_V_per_m2": -2.54, "asymmetry": 0.75, "Vzz_axis": "at 32° to its shortest bond (to Ni)", "isotope": "61Ni", "quadrupole_coupling_size_MHz": 9.96, "highest_NQR_line_MHz": 5.42}, "Ni8": {"Vzz_1e21_V_per_m2": -2.28, "asymmetry": 0.5, "Vzz_axis": "at 23° to its shortest bond (to Ni)", "isotope": "61Ni", "quadrupole_coupling_size_MHz": 8.94, "highest_NQR_line_MHz": 4.66}, "Ni9": {"Vzz_1e21_V_per_m2": -2.33, "asymmetry": 0.71, "Vzz_axis": "at 29° to its shortest bond (to Ni)", "isotope": "61Ni", "quadrupole_coupling_size_MHz": 9.11, "highest_NQR_line_MHz": 4.92}, "Ni10": {"Vzz_1e21_V_per_m2": 4.69, "asymmetry": 0.57, "Vzz_axis": "at 72° to its shortest bond (to Ni)", "isotope": "61Ni", "quadrupole_coupling_size_MHz": 18.4, "highest_NQR_line_MHz": 9.67}, "Ni11": {"Vzz_1e21_V_per_m2": 5.04, "asymmetry": 0.44, "Vzz_axis": "towards a neighbouring Zr", "isotope": "61Ni", "quadrupole_coupling_size_MHz": 19.7, "highest_NQR_line_MHz": 10.2}}}, "ground_state": {"method": "r²SCAN", "program": "our DFT code", "energy_above_hull_meV_per_atom": 31, "magnetic_order": "none"}, "notes_on_the_results": {"notes": ["By Löwdin's projections, Ni1's d orbitals hold 8.88 electrons, and dxy + dx²−y² − (dxz + dyz)/2 − dz² is +0.02, with z along the axis of Vzz; Ni10's d orbitals hold 8.85 electrons, and dxy + dx²−y² − (dxz + dyz)/2 − dz² is +0.03, with z along the axis of Vzz; Ni11's d orbitals hold 8.85 electrons, and dxy + dx²−y² − (dxz + dyz)/2 − dz² is +0.05, with z along the axis of Vzz. These counts move charge from anions to cations, so they compare only between sites with like neighbours, and to about 0.03 electron. A positive imbalance makes Vzz more positive, but uneven p orbitals, which aren't counted, often outweigh it.", "The gradient at Ni1, Ni2, Ni3, Ni4, Ni5, Ni6, Ni7, Ni8, Ni9, Ni10 and Ni11 is less sure than the known error says. In our repeats of gradients over 0.3 × 10²¹ V/m² that passed our other checks, our DFT code's and VASP's sizes differed by over a quarter at 17 of 48 sites of Ni and 12 of 44 of Ir, against 4% of all others.", "At Zr1, Zr2, Zr3 and Zr4, a coarser mesh of k-points may change the gradient by up to a quarter, or by 0.04 × 10²¹ V/m² where it is small.", "Where the asymmetry is near 1, Vzz's sign and axis say little."]}, "run_times": {"this_property": ["Our DFT code, r²SCAN single point with electric field gradients, 2 runs (29 atoms): 93 s (144 k-points) and 2.5 min (280 k-points) on 16 vCPUs (AMD EPYC).", "Our DFT code, r²SCAN single point (29 atoms, 240 k-points): 2.7 min on 16 vCPUs (AMD EPYC).", "Together these used 1.8 vCPU-hours."]}}